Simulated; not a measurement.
{"formula": "SiC", "space_group": "P3m1", "property": "point defect", "of": {"defect": "interstitial H"}, "method": {"name": "r²SCAN supercell at one k-point, searched from several starting structures in PBEsol, corrected for its size, and set against HSE06's band edges", "program": "VASP 6.6.1, with our DFT code for the band edges and the permittivity, and pydefect 0.10.1 for the correction", "known_error": "Hydrogen's levels were 0.07 eV from measured ones on average in eight semiconductors; formation energies were 0.5 eV off for Schottky and Frenkel pairs, nearly all in halides, and a like calculation of neutral oxygen vacancies was 0.8 eV off."}, "notes": ["Charges from +1 to −1 were calculated, in a supercell of 180 atoms whose images lie 9.2 Å apart. There, at one mean-value k-point, away from Γ, VASP relaxed twelve defect structures with PBEsol, and then, with r²SCAN, the best at each charge that the defect held. A relaxation stops, often at its first step in the second functional, once it is predicted to gain under 4 meV more in the first or 8 meV in the second, and that gain is counted. One that runs out of steps may have up to 50 meV left. The size correction (after Kumagai and Oba) uses a static permittivity of 9.8 to 10.3 by axis.", "H₂ is taken as no richer than at 1000 K and 1 bar, and all else is at 0 K.", "Only its likeliest places were calculated, so a lower one may have been missed. Only the nearest neighbours are listed, so longer bonds may be left out. HSE06 often makes so wide a gap too narrow, by a few tenths of an eV or, in the widest, by over 2 eV, so levels may lie further from one edge or both than is given, and one just inside the true gap may be missed. The edges' error also passes into the formation energies of charged states, and of those with a shallow or localised carrier.", "The remaining notes are on the crystal's structure and ground state.", "The gap in r²SCAN is typically 20 to 30% too narrow, by our tests."], "caution": "The crystal's structure or ground state is in some doubt; see the notes after the results.", "values": {"host_band_gap_eV": 2.9, "stable_charges": [1, -1], "transition_levels": [{"charges": "+1/-1", "above_valence_band_eV": 1.85, "below_conduction_band_eV": 1.05}], "formation_energy_with_fermi_level_at_valence_band_top_eV": {"+1": 1.28, "0": 3.73, "-1": 4.97}, "formation_energy_with_fermi_level_in_mid_gap_eV": 2.73, "growth_for_these_energies": {"favours_the_defect": "most", "chemical_potentials_from_elements_at_0_K_eV": {"H": -0.71}, "in_equilibrium_with": ["H₂ gas at 1000 K and 1 bar"]}}, "structure": {"cell": {"a": 3.078, "c": 25.182}, "sites": [["Si", "1a", 0, 0, 0], ["Si", "1a", 0, 0, 0.2001], ["Si", "1a", 0, 0, 0.4001], ["Si", "1a", 0, 0, 0.6002], ["Si", "1b", "1/3", "2/3", 0.1001], ["Si", "1b", "1/3", "2/3", 0.5002], ["Si", "1b", "1/3", "2/3", 0.8001], ["Si", "1c", "2/3", "1/3", 0.3001], ["Si", "1c", "2/3", "1/3", 0.7], ["Si", "1c", "2/3", "1/3", 0.9001], ["C", "1a", 0, 0, 0.075], ["C", "1a", 0, 0, 0.275], ["C", "1a", 0, 0, 0.4751], ["C", "1a", 0, 0, 0.6752], ["C", "1b", "1/3", "2/3", 0.1753], ["C", "1b", "1/3", "2/3", 0.5754], ["C", "1b", "1/3", "2/3", 0.8753], ["C", "1c", "2/3", "1/3", 0.3753], ["C", "1c", "2/3", "1/3", 0.775], ["C", "1c", "2/3", "1/3", 0.9751]], "relaxed_in": "r²SCAN", "starting_structure": "a measured one from the Crystallography Open Database"}, "ground_state": {"method": "r²SCAN", "program": "our DFT code", "energy_above_hull_meV_per_atom": 0, "magnetic_order": "none"}, "notes_on_the_results": {"notes": ["Aligned by the mean electrostatic potential, HSE06's valence-band top lies 0.49 eV below r²SCAN's, and its conduction-band bottom 0.03 eV above r²SCAN's, whose gap is 2.38 eV with the supercell's settings. Unless it is said below, a deep level stays put while those edges move, so its depth changes by that edge's shift.", "The level (+1/−1) takes more than one electron at once (negative U), and there the charge 0 lies 0.61 eV higher.", "At a charge of +1, it has 1 C at 1.11 Å. At a charge of −1, it has 4 Si at 1.77 to 1.83 Å.", "The remaining notes are on the crystal's structure and ground state.", "Another structure of this formula is level with the crystal within the error of its estimate. The estimate rests on a stored DFT result in VASP's r²SCAN, shifted by a fit to the scale of our DFT code's r²SCAN. Only the shift depends on a structure that a learned potential relaxed."]}, "run_times": {"this_property": ["Our DFT code, r²SCAN single point (20 atoms, 64 k-points): 9 s on 4 vCPUs (AMD EPYC 7R13).", "Our DFT code, HSE06 single point (20 atoms, 64 k-points): 28 s on 16 vCPUs (AMD EPYC).", "Our DFT code, r²SCAN single point with band energies (20 atoms, 144 k-points, bands at 4 k-points): 10 s on 4 vCPUs (Intel Xeon 6975P-C).", "Our DFT code, r²SCAN DFPT Γ-point phonons, permittivity and Born charges with their ground state (20 atoms, 64 k-points, further k-points of its own for the field's response): 5 s on one H100 GPU.", "pydefect, finite-size charge corrections, 12 runs: 3 to 5 s each on 4 vCPUs (AMD EPYC), summing to 45 s.", "Its runs, timed or not, include those on the perfect crystal, and any on an element, but not those behind its hull of competing phases."]}}